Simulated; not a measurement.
{"material": "amorphous Zr₆₅Ta₂₉La₆ oxide", "family": "amorphous high-κ oxides", "design": {"base": "Zr", "second": "Ta", "second_percent": 29, "third": "La", "third_percent": 6, "fourth": null, "fourth_percent": 0, "nitrogen": 0}, "nominal_atomic_percent": {"La": 1.93, "O": 67.9, "Ta": 9.31, "Zr": 20.87}, "method": "The learned potential PET-MAD-S 1.6 cooled 6 melts of about 101 atoms (starting temperature 3900 to 4400 K) at 86 to 97 K/ps, with its pressure corrected to DFT's, to 45% of their starting temperature, and then to 300 K in a few ps. r²SCAN+rVV10 then relaxed each glass's atoms and volume at 0 K. Springs kept the hot anions from pairing. So fast a quench leaves more disorder than a real glass has, and the composition may really crystallise or unmix. VASP then calculated the cells in r²SCAN+rVV10 at one k-point, without spin. A cell counts as relaxed if no force is over 0.15 eV/Å. A learned potential proposes how the ions follow a strain or a field, and directions in which it slides are pinned. That can leave one cell's modulus a fifth too high. The moduli are Voigt's averages, an upper bound. Neighbours are counted within 1.32 times the cation's usual distance to its three nearest anions, and their means are over the cations. The mean bond length averages each kind of bond's median. The formation energy is from the elements' crystals and molecules, whose runs had their own cutoff and k-meshes, with no correction. The electrons' responses are plain r²SCAN's. The spectrum is of independent electrons on a finer mesh, with the empty bands raised by HSE06's shift. Tauc's line is fitted where α is 30,000 to 200,000 per cm, and no gap is given where it ends well below the cells' lowest transitions. The index is at 633 nm, from ε∞ in a finite field, with that spectrum's dispersion.", "check_against_measurements": {"summary": "Against measurements on dense films and bulk glasses of oxides and oxynitrides, this method's mean error, and its root-mean-square error in a change, were: density 1% low and 5% (45 cases); Young's modulus 18% low and 21% (29 cases); index 1% high and 3% (34 cases); dielectric constant κ 3% low and 37% (76 cases); Tauc gap 13% low and 23% (31 cases, and 1 with no value). Over amorphous materials of all sorts, they were 1% high and 2% for 50 bond lengths, and 1% high and 13% for 53 coordination numbers. No formation energy or thermal conductivity was compared.", "properties": {"density": {"bar": "met", "least_change_taken_as_resolved": "12%"}, "Young's modulus": {"bar": "missed, with an error in a change of 21% (23% among films), against a bar of 11% and 64% for predicting no change", "least_change_taken_as_resolved": "26%"}, "refractive index": {"bar": "missed, with an error in a change of 4.1% among films, against a bar of 3.5% and 19% for predicting no change", "least_change_taken_as_resolved": "7%"}, "dielectric constant κ": {"bar": "missed, with an error in a change of 37% (45% among films), against a bar of 15% and 90% for predicting no change", "least_change_taken_as_resolved": "57%"}, "Tauc gap": {"bar": "missed, with an error in a change of 23%, against a bar of 9% and 39% for predicting no change", "least_change_taken_as_resolved": "26%"}, "mean bond length": {"bar": "missed, with an error in a change of 2.7% among films, against a bar of 2% and 22% for predicting no change", "least_change_taken_as_resolved": "4%"}, "mean coordination number": {"bar": "missed, with an error in a change of 13% (15% among films), against a bar of 10% and 69% for predicting no change", "least_change_taken_as_resolved": "17%"}}}, "known_limit": "In the comparison with measurements, five of nine films with much La or Zr had a calculated κ of 1.6 to 1.8 times the measured one, though two of LaLuO₃ had a third too little. So a rise in κ that comes from adding either may not be real.", "density_g_per_cm3": {"mean": 6.304, "standard_error": 0.068, "cells": 6}, "youngs_modulus_gpa": {"mean": 117.394, "standard_error": 4.488, "cells": 6}, "refractive_index": {"mean": 2.157, "standard_error": 0.007, "cells": 4}, "static_dielectric_constant": {"mean": 22.136, "standard_error": 0.484, "cells": 4}, "tauc_gap_ev": {"mean": 4.873, "standard_error": 0.054, "cells": 4}, "mean_coordination": {"mean": 6.376, "standard_error": 0.075, "cells": 6}, "mean_bond_length_angstrom": {"mean": 2.117, "standard_error": 0.008, "cells": 6}, "formation_energy_ev_per_atom": {"mean": -3.469, "standard_error": 0.007, "cells": 6}, "reuss_lower_bound_on_youngs_modulus_gpa": 104.69, "neighbours": {"La": {"O": {"number": 7.75, "median_distance_angstrom": 2.528}}, "O": {"La": {"number": 0.227, "median_distance_angstrom": 2.528}, "Ta": {"number": 0.805, "median_distance_angstrom": 1.98}, "Zr": {"number": 1.985, "median_distance_angstrom": 2.126}}, "Ta": {"O": {"number": 5.893, "median_distance_angstrom": 1.98}}, "Zr": {"O": {"number": 6.46, "median_distance_angstrom": 2.126}}}, "spectrum": {"note": "Near and below the gap it includes the defect states that so fast a quench leaves.", "photon_energy_ev": [3.9, 4.4, 4.9, 5.4, 5.9, 6.4, 6.9, 7.4, 7.9], "epsilon_2": [0.0, 0.0, 0.032, 0.54, 1.925, 3.838, 5.237, 5.757, 5.703]}, "notes_on_the_results": {"remarks": ["HSE06's highest filled and lowest empty levels at Γ, which may be a defect's, lie 4.65, 4.91, 4.92, 4.94 eV apart in the cells. It puts the six levels on each side of the gap 1.09 eV further apart, on average, than r²SCAN does.", "Tauc's line is fitted to the cells' mean r²SCAN spectrum of independent electrons, raised by that much, where α is 30,000 to 200,000 cm⁻¹. α first reaches 10,000 cm⁻¹ at 5.05 eV and 100,000 cm⁻¹ at 5.60 eV.", "The cells' own indices are 2.147, 2.155, 2.149, 2.175, and those cells' mean density is 6.325 g/cm³."]}, "run_times": ["melt and quench on the learned potential PET-MAD-S 1.6 (with VASP's single points, to correct its pressure), 6 runs (97 to 103 atoms): 6,310 to 9,721 s each on 4 vCPUs (AMD EPYC).", "r²SCAN+rVV10 relaxation in VASP, 6 runs (97 to 103 atoms): 1,111 to 4,047 s each on 16 vCPUs (AMD EPYC, Intel Xeon).", "r²SCAN response to a field in VASP, 4 runs (97 to 103 atoms): 1,891 to 4,291 s each on 16 vCPUs (AMD EPYC, Intel Xeon).", "r²SCAN+rVV10 force constants in VASP, 4 runs (97 to 103 atoms): 681 to 1,149 s each on 16 vCPUs (AMD EPYC, Intel Xeon).", "r²SCAN+rVV10 elastic constants in VASP, 6 runs (97 to 103 atoms): 666 to 3,543 s each on 16 vCPUs (AMD EPYC, Intel Xeon).", "HSE06 levels in VASP, 4 runs (97 to 103 atoms): 261 to 406 s each on 16 vCPUs (AMD EPYC, Intel Xeon).", "r²SCAN optical spectrum in VASP, 4 runs (97 to 103 atoms): 1,055 to 1,449 s each on 16 vCPUs (AMD EPYC).", "r²SCAN response to a field in VASP (again, by damped steps, as the Born charges had missed their sum rule) (97 atoms): 2,878 s on 16 vCPUs (Intel Xeon)."]}